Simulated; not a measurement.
{"formula": "Ba2Ni2Si", "space_group": "R-3m", "property": "plasma frequency and Fermi velocity", "method": {"name": "r²SCAN+rVV10", "program": "The DFT code and BoltzTraP2 26.3.1", "known_error": "In our tests on 28 metals, its plasma frequencies missed the measured ones by 13% in the median and were mostly too high, most of all in the magnets Fe and FeSn, at 1.7 and 2.6 times the measured."}, "notes": ["BoltzTraP2 interpolated the bands from 198 irreducible k-points. The sums over the Fermi surface are at 300 K, without spin–orbit coupling. The plasma frequency is Drude's, unscreened. All electrons are taken to have one mean free path λ, which isn't calculated. Correlations that make electrons heavier are left out.", "These are the figures of the magnetic order that is given, and can change much with that order.", "The remaining notes are on the crystal's structure and ground state.", "r²SCAN+rVV10 can give a metal moments that are too large, or that the real one lacks, and can choose the wrong order."], "caution": "The crystal's structure or ground state is in some doubt; see the notes after the results.", "structure": {"cell": {"a": 4.054, "c": 27.666}, "sites": [["Ba", "6c", 0, 0, 0.4278], ["Ni", "6c", 0, 0, 0.3184], ["Si", "3a", 0, 0, 0]], "relaxed_in": "r²SCAN+rVV10", "starting_structure": "a calculated one from the Alexandria database"}, "values": {"plasma_frequency_eV": 3.48, "rms_fermi_velocity_1e5_m_per_s": 4.66, "resistivity_times_mean_free_path_1e-16_ohm_m2": 21.1, "lowest_plasma_frequency_eV": 1.55, "highest_plasma_frequency_eV": 4.12, "resistivity_times_mean_free_path_along_best_axis_1e-16_ohm_m2": 15.7, "resistivity_times_mean_free_path_along_worst_axis_1e-16_ohm_m2": 68.4, "spin_polarisation_of_current_percent": 19}, "ground_state": {"method": "r²SCAN+rVV10", "program": "dft", "energy_above_hull_meV_per_atom": 21, "magnetic_order": "ferromagnetic", "kind_of_order_is_decided_in_this_method": false}, "notes_on_the_results": {"notes": ["The plasma frequency is 4.12 eV in the ab plane and 1.55 along c, with a root mean square of 3.48.", "The resistivity times λ is 15.7 × 10⁻¹⁶ Ω m² in the ab plane and 68.4 along c, with a harmonic mean of 21.1.", "The mean plasma frequency is 2.69 eV for the majority spin and 2.22 eV for the minority spin, which add in squares. In these sums the two spins have 0.33 and 0.23 states per eV and atom, with root-mean-square velocities of 4.67 and 4.65 × 10⁵ m/s. With one relaxation time, the current's spin polarisation is 19%, in favour of the majority spin.", "The remaining notes are on the crystal's structure and ground state.", "The magnetic order is undecided, since a rougher run with opposed spins, which are slight within the atomic spheres, ended near or below parallel spins and wasn't followed up."]}, "run_times": {"this_property": ["r²SCAN+rVV10 single point with band energies, 3 runs (5 atoms, 722 k-points, spin-polarised): from 12 s (bands at 80 k-points) to 27 s (bands at 320 k-points) on 16 vCPUs (AMD EPYC), summing to 59 s.", "BoltzTraP2, band interpolation and Boltzmann transport, 2 runs (5 atoms, 8 bands): 5 s (80 irreducible k-points) and 7 s (198 irreducible k-points) on 4 vCPUs (Intel Xeon).", "Together these used 17 vCPU-minutes."]}}